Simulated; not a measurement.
{"fragment": "Al(C2H5)2(EtCp)", "formula": "AlC11H19", "abbreviations": {"EtCp": "ethylcyclopentadienyl, C7H9"}, "face": "CoAl(110)", "about": "Part of a network of reactions for the thermal atomic layer deposition of CoAl on itself. The slab was cut from the crystal at rev-vdW-DF2's lattice (a = 2.839 Å), and is 6.2 Å thick, with its lowest 50% of atoms held and Al and Co outermost. It's the face that NiAl and RhAl have lowest in rev-vdW-DF2, and its surface energy is 5% above that of CoAl's own lowest, (210), at the middle of the film's range of chemical potentials. In rev-vdW-DF2's tests of this slab with Cl, CO and an adatom, a finer k-mesh than the energies' moved an energy of adsorption by up to 0.02 eV (0.8%), a wider cell (where the site was the same) by 0.006 eV (0.3%), and more held layers by 0.04 eV (1.9%), where the percentages are of those energies' mean size. The clean slab has no moment in rev-vdW-DF2, but r²SCAN+rVV10 has a magnetic state that is 41 meV an atom lower, which isn't used.", "method": "Plane-wave PAW DFT. rev-vdW-DF2 made the structures and vibrations, from starts that learned potentials proposed, and r²SCAN+rVV10, optB88-vdW and RPBE are single points on those structures. optB88-vdW is close kin to rev-vdW-DF2, so their agreement shows little, and RPBE has no dispersion, so it binds large fragments too weakly. A star marks what is adsorbed. Each fragment is alone in its cell on a clean face, where a film that grows is crowded and rough. Energies are electronic, with no zero-point energy unless they say so. The slab is Al56Co56, with its lowest 56 atoms held, in a cell of 1.60 nm² by 25 Å, with a dipole correction. Its k-mesh is 2×2 shifted for structures and 2×2 shifted for energies, which are extrapolated from a Gaussian smearing of 0.2 eV. Each energy had a search for lower electronic states. rev-vdW-DF2's also tested for a magnet, and the other methods have spin only where it found one. Free molecules and solids were relaxed in rev-vdW-DF2 too, in cells and meshes of their own, and each method has one cutoff for them and the slab. Atoms count as bonded within 1.22 times the sum of their covalent radii plus 0.1 Å, and hollows of different stacking aren't told apart. Wavenumbers are with the slab held still, so by the reduced mass the stretch of a bond to one of its atoms is too low, by up to about half where that atom is much the lighter.", "search": "The learned potential PET-MAD relaxed 112 starts, which were made by docking it at random sites. It then tried 96 changes to the lowest. Another learned potential relaxed 144 more starts. DFT relaxed 4 of the proposed structures.", "known_errors": ["Against 9 binding energies of H, O and small molecules on Ru, Rh and Ir, derived from measurements, the mean absolute error was 0.33 eV (29% of the mean size) in rev-vdW-DF2, 0.49 (43%) in r²SCAN+rVV10, 0.33 (29%) in optB88-vdW and 0.29 (25%) in RPBE. In rev-vdW-DF2, all of them were too strong. RPBE's error is mostly that of NH₃ and two alkanes, which it binds too weakly or not at all. In rev-vdW-DF2, 7 differences between them of over 0.2 eV (0.61 on average) were 25% off, and 100% had the right sign. So rev-vdW-DF2 missed our pass mark (0.2 eV and 25%, with differences under 50% off and 85% right in sign). Trends between faces are barely tested. No measured case had a halogen, a precursor or a large ligand, or was on Mo or a compound.", "In all 26 whole reactions that were checked against tabulated enthalpies (of metal halides, carbonyls and RuO₄), all four methods put the way from the gaseous precursor to the film too far uphill, by a mean 1.6 to 1.9 eV a molecule (47% to 57% of the mean size). Their spread doesn't show this error, and how it's shared among the steps is unknown.", "A random 75 early fragments were searched again, about three times as hard and from another seed. In rev-vdW-DF2 that found a state over 0.1 eV lower (3% of a mean formation energy) in 6 of them, by at most 0.8 eV. The larger ones among them had had about 50 to 65 starts on PET-MAD, where later ones have 112."], "first_starts_that_became_something_else_on_PET-MAD": {"Al(C2H5)2* + (EtCp)*": 6, "Al(C2H5)(EtCp)* + C2H5*": 3, "Al(cyclo[C(CH2CH3)CHCCHCH])(C2H5)2* + H*": 1, "Al(C2H5)2* + cyclo[C(CH2CH3)CHCCHCH]* + H*": 1}, "adsorption_energy_eV": {"reaction": "Al(C2H5)2(EtCp)(g) → Al(C2H5)2(EtCp)*", "rev-vdW-DF2": -3.08, "r²SCAN+rVV10": -3.61, "optB88-vdW": -2.82, "RPBE": -0.57, "range": "3.04 eV, 121% of their mean size (0.79 eV without RPBE)", "signs": "agree"}, "formation_energy_eV": {"reaction": "Al(solid) + 11 CH4(g) → Al(C2H5)2(EtCp)* + 12.5 H2(g)", "rev-vdW-DF2": 6.65, "r²SCAN+rVV10": 7.33, "optB88-vdW": 6.67, "RPBE": 10.68, "range": "4.03 eV, 51% of their mean size (0.68 eV without RPBE)", "signs": "agree"}, "desorption": {"about": "Whole, by detailed balance with an ideal gas, assuming that every collision sticks with no barrier, on 15 sites a nm². It may react sooner. The adsorbate's atoms vibrate harmonically on a rigid slab, with imaginary modes and those under 50 cm⁻¹ raised to that, which understates the entropy of what is loosely bound.", "°C": [200, 300, 400], "rev-vdW-DF2_zero_point_change_on_adsorbing_eV": -0.03, "free_energy_of_adsorption_at_10_Pa_eV": {"rev-vdW-DF2": [-1.43, -1.08, -0.74], "r²SCAN+rVV10": [-1.97, -1.62, -1.27], "optB88-vdW": [-1.18, -0.83, -0.49]}, "log10_rate_constant_per_s": {"rev-vdW-DF2": [-11.5, -5.8, -1.8], "r²SCAN+rVV10": [-17.2, -10.5, -5.8], "optB88-vdW": [-8.8, -3.6, 0.1], "range": [8.4, 6.9, 5.9]}, "unbound_at_this_structure_or_too_weakly_bound_for_a_rate_in": ["RPBE"]}, "in_rev-vdW-DF2": {"bonded": "Al to 2 Al and 2 Co; C to 1 Co (×3); C to 1 Al and 1 Co (×2); C to 1 Al", "bonds_to_the_slab_Å": {"Al1–Co(s)": [2.41, 2.49], "Al1–Al(s)": [2.56, 3.0], "C9–Co(s)": [2.16], "C23–Co(s)": [2.09], "C24–Co(s)": [2.1], "C24–Al(s)": [2.42], "C26–Co(s)": [2.07], "C26–Al(s)": [2.46], "C28–Co(s)": [2.06], "C30–Al(s)": [2.24]}, "own_bonds_Å": {"Al1–C2": 1.99, "C2–C5": 1.53, "Al1–C9": 2.25, "C9–C12": 1.54, "C16–C20": 1.53, "C20–C23": 1.52, "C23–C24": 1.45, "C24–C26": 1.5, "C26–C28": 1.45, "Al1–C30": 2.22, "C23–C30": 1.53, "C28–C30": 1.52}, "bader_charge_e": -0.66, "bader_charges_e": {"Al1": 2.0, "C2": -0.63, "C5": 0.03, "C9": -0.46, "C12": 0.01, "C16": 0.02, "C20": 0.05, "C23": -0.14, "C24": -0.28, "C26": -0.26, "C28": -0.2, "C30": -0.7}, "work_function_eV": {"clean": 5.01, "with_it": 4.28}, "d_band_centre_of_the_bonded_atoms_when_clean_eV": -0.72, "largest_move_of_a_slab_atom_Å": 0.25, "wavenumbers_cm-1": "46 61 65 92 101 114 129 159 161 170 188 191 205 211 223 232 242 272 277 296 334 366 377 407 438 535 553 577 588 603 634 720 766 807 842 851 883 901 913 927 937 938 948 954 963 969 982 1013 1026 1035 1097 1153 1161 1163 1168 1181 1215 1242 1259 1290 1297 1330 1354 1359 1370 1389 1395 1417 1425 1433 1442 1444 1447 1451 2779 2866 2868 2898 2900 2912 2916 2938 2941 2943 2952 2969 2970 2978 2999 3012 3013 3027 3038", "poses_and_their_eV_above_it_on_the_structures_mesh": [["Al to 2 Al and 2 Co; C to 1 Co (×3); C to 1 Al and 1 Co (×2); C to 1 Al", 0.0], ["Al to 2 Al and 2 Co; C to 1 Al and 1 Co (×2); C to 1 Co (×2); C to 1 Al", 0.15], ["Al to 2 Al and 2 Co; C to 1 Al and 1 Co (×2); C to 1 Co (×2); C to 1 Al", 0.21]], "structure_Å": "Al1 0.00 0.00 1.84; C2 0.30 1.03 3.51; H3 -0.21 0.53 4.35; H4 -0.20 2.01 3.40; C5 1.78 1.26 3.85; H6 1.91 1.88 4.75; H7 2.32 1.75 3.03; H8 2.30 0.30 4.05; C9 -2.07 -0.82 2.14; H10 -1.32 -1.24 2.86; H11 -2.72 -1.72 2.04; C12 -2.87 0.26 2.88; H13 -3.89 0.37 2.46; H14 -2.99 0.01 3.94; H15 -2.41 1.26 2.82; C16 -0.23 -3.74 4.30; H17 -1.02 -4.25 4.86; H18 -0.22 -2.69 4.62; H19 0.74 -4.19 4.59; C20 -0.47 -3.88 2.79; H21 -0.60 -4.95 2.53; H22 -1.43 -3.41 2.54; C23 0.68 -3.33 1.94; C24 1.86 -4.16 1.81; H25 1.91 -5.14 2.30; C26 3.07 -3.28 1.79; H27 3.99 -3.61 2.29; C28 2.62 -1.91 1.87; H29 3.24 -1.16 2.36; C30 1.13 -1.89 2.15; H31 0.97 -1.60 3.21; Al(s) 0.83 -1.53 -0.04; Al(s) -1.49 1.78 -0.07; Co(s) -1.57 -0.69 0.04; Co(s) 0.83 0.96 -0.21; Co(s) 0.86 -4.00 -0.03; Al(s) 3.18 -4.86 -0.09; Co(s) 3.16 -2.37 -0.07"}, "notes_on_the_results": {"doubts": ["It has a ring that lies on the slab, and holds its Al by only one carbon, so it's well on the way to splitting."]}, "run_times": ["a search for a fragment's poses with the learned potential PET-MAD (143 atoms): 1,506 s on 16 vCPUs (AMD EPYC).", "relaxations with a learned potential, and not DFT (143 atoms): 48 s on one shared H100.", "rev-vdW-DF2 relaxation of a slab, 5 runs (112 to 143 atoms): 90 to 487 s each on 16 vCPUs (AMD EPYC, Intel Xeon).", "rev-vdW-DF2 single point on a slab, with a search for lower electronic states, 3 runs (112 to 143 atoms): 39 to 1,144 s each on 16 vCPUs (AMD EPYC).", "r²SCAN+rVV10 single point on a slab, with a search for lower electronic states, 2 runs (112 to 143 atoms): 229 to 792 s each on 16 vCPUs (AMD EPYC, Intel Xeon).", "optB88-vdW single point on a slab, with a search for lower electronic states, 2 runs (112 to 143 atoms): 59 to 173 s each on 16 vCPUs (AMD EPYC, Intel Xeon).", "RPBE single point on a slab, with a search for lower electronic states, 2 runs (112 to 143 atoms): 37 to 50 s each on 16 vCPUs (AMD EPYC, Intel Xeon).", "rev-vdW-DF2 force constants of an adsorbate by finite differences in the DFT code, 6 runs (143 atoms): 683 to 4,052 s each on 16 vCPUs (AMD EPYC, Intel Xeon)."]}